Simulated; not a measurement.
{"formula": "PbYb2S4", "space_group": "Pnma", "property": "orbital make-up of the electronic states", "method": {"name": "r²SCAN+rVV10, with Löwdin's projections of the states", "program": "our DFT code", "known_error": "In our tests on 61 crystals, our DFT code and VASP agreed within 0.05 eV on a centre and 1 point on a share nine times in ten, but another choice of orbitals often changes a share by 10 to 60% of itself, and typically moves a centre by 0.1 eV, or by 0.3 for an early metal's d and 0.7 for a metal's p."}, "notes": ["Our DFT code projects the states on free atoms' orbitals, made orthogonal by Löwdin's method, and our own script averages over energy, so counts and shares are approximate.", "A shell's centre is the mean energy of the middle 80% of its filled states, over all its element's atoms, and its marks are the means around their 10% and 90% points. Its count includes its share of the bonds, so a formally empty shell has one too.", "Energies are from the Fermi level, and states are counted down to −12 eV, or −17 for Pb 6s, Pb 6p, Yb 5d and S 3p. A shell may have gaps between its marks, so its centre is a mean and needn't be a level. Weight in a distant band can pull a mark far out, and the centre too.", "Densities of states are of both spins, and are converged to about 5%, except beside narrow peaks and in dips. Those at the Fermi level are averaged over about 0.1 eV, so beside a steep edge they take in its tail.", "The rest of the states lies in shells that aren't named, such as most elements' outer s, or in no orbital, as between the atoms. Most metals' empty p shells aren't projected on, so their neighbours' counts and shares take in part of that weight.", "The d shell of Yb is wide enough to take in part of the neighbours' states, so its weight in the filled states and at the Fermi level can be too high.", "These states are calculated without spin–orbit coupling, which would split Pb 6p and Yb 4f.", "The remaining notes are on the crystal's structure and ground state.", "r²SCAN binds trivalent Yb too weakly, by about 0.6 eV for each Yb atom beyond its usual error, and divalent YbCl₂ by 0.4, in our tests against measurement. It also puts Yb's filled 4f levels too high, which narrows the gap of a compound of divalent Yb or closes it.", "r²SCAN+rVV10 can give a metal moments that are too large, or that the real one lacks, and can choose the wrong order."], "caution": "The crystal's structure or ground state is in some doubt; see the notes after the results.", "structure": {"cell": {"a": 11.668, "b": 4.196, "c": 13.86}, "sites": [["Pb", "4c", 0.2464, 0.25, 0.1426], ["Yb", "4c", 0.0459, 0.25, 0.8863], ["Yb", "4c", 0.155, 0.25, 0.3847], ["S", "4c", 0.0066, 0.25, 0.5316], ["S", "4c", 0.0306, 0.25, 0.2179], ["S", "4c", 0.2425, 0.25, 0.7906], ["S", "4c", 0.3518, 0.25, 0.5004]], "relaxed_in": "r²SCAN+rVV10", "starting_structure": "a calculated one from the Materials Project"}, "values": {"filled_shells": {"Pb 6s": {"electrons_per_atom": 1.8, "centre_eV": -7.89, "lower_mark_eV": -10.1, "upper_mark_eV": -2.6}, "Pb 6p": {"electrons_per_atom": 1.4, "centre_eV": null, "lower_mark_eV": null, "upper_mark_eV": -2.4}, "Yb 5d": {"electrons_per_atom": 1.7, "centre_eV": null, "lower_mark_eV": null, "upper_mark_eV": -2.3}, "Yb 4f": {"electrons_per_atom": 13.5, "centre_eV": -0.81, "lower_mark_eV": -1.3, "upper_mark_eV": -0.4}, "S 3p": {"electrons_per_atom": 4.6, "centre_eV": -3.42, "lower_mark_eV": -5.8, "upper_mark_eV": -2.0}}, "states_at_the_fermi_level_per_eV_per_atom": 1.27, "mean_states_per_eV_per_atom_in_ranges_from_the_fermi_level": {"−1.5 to 0 eV": 2.52, "−0.3 to 0 eV": 0.62, "0 to 0.3 eV": 0.47, "0 to 1.5 eV": 0.15}, "shares_at_the_fermi_level_percent": {"Yb 4f": 95, "S 3p": 3, "Yb 5d": 1, "the rest": 1}, "states_at_the_fermi_level_per_eV_per_atom_of_its_element": {"Pb 6s": 0.002, "Pb 6p": 0.026, "Yb 5d": 0.034, "Yb 4f": 4.22, "S 3p": 0.067}}, "ground_state": {"method": "r²SCAN+rVV10", "program": "our DFT code", "energy_above_hull_meV_per_atom": 93, "magnetic_order": "ferromagnetic", "kind_of_order_is_decided_in_this_method": false}, "notes_on_the_results": {"notes": ["Part of Pb 6p lies far down, among the s bands, which pull its lower mark down to −12.0 eV, and can pull its centre too, which comes out at −4.59 eV, so neither is given as a value.", "Part of Yb 5d lies far down, among the s bands, which pull its lower mark down to −13.4 eV, and can pull its centre too, which comes out at −6.18 eV, so neither is given as a value.", "Within 1.5 eV of the Fermi level the density of states, per eV and atom and averaged over about 0.1 eV, is highest (5.75) at −0.75 eV. It stays above half of that from −1.13 to −0.43 eV. Within 1.5 eV of the Fermi level it is lowest (0.021) at +1.00 eV.", "The remaining notes are on the crystal's structure and ground state.", "Another structure of this formula, one from the Materials Project in space group Pnma too but with its atoms arranged differently, lies 46 meV per atom below the crystal.", "The magnetic order is undecided, since the lowest states are too close to rank with confidence.", "With an open 4f shell on Yb, the crystal may really have a gap: in our tests r²SCAN left none in NaYbS₂, to which HSE06 gave 2.2 eV."]}, "run_times": {"this_property": ["Our DFT code, r²SCAN+rVV10 single point with density of states (28 atoms, 81 k-points, 480-point k-mesh for the density of states, spin-polarised): 9.7 min on 16 vCPUs (AMD EPYC)."]}}